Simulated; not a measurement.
{"conductor": "IrSi (MnP type)", "space_group": "Pnma (62)", "shape": "a free-standing wire along [100]", "atoms_in_the_bare_cut's_repeat": "Ir10Si10", "nominal_diameter_nm_at_r²SCAN's_lattice": 0.81, "series": ["The wires of IrSi (MnP type) along [100]", "Conductors' bare wires of about 0.8 nm in diameter"], "about": "The ballistic conductance counts the channels that are open along the current, with the atoms at rest. It's the most that this perfect periodic structure could pass, with ideal contacts, and isn't a resistivity: a real line conducts far less once it's longer than a mean free path, and roughness can scatter its surface's states most.", "method": "Plane-wave PAW DFT in VASP, in r²SCAN, PBEsol, RPBE and PBEsol+SOC, at 450 eV, with the datasets Si and Ir, about 11 Å of vacuum and no dipole correction. The structure is r²SCAN's, and in PBEsol and RPBE it's scaled evenly to that method's own bulk volume, without being relaxed again. PBEsol+SOC adds spin–orbit coupling to PBEsol's converged potential, without further self-consistency. The self-consistent run, which gives the work function, has a Gaussian smearing of 0.06 eV, and k-points that span 60 Å or more. In its fixed potential we took the bands and their slopes at 36 k-points in r²SCAN, on a mesh that is 3 times as fine near the Fermi level. Our own script then continued each level linearly across its cell of that mesh, found the chemical potential at 300 K, and averaged the number of open channels over the electrons' energies. The bulk's values are calculated likewise, along the same direction. The nominal diameter and cross-section are those of a cylinder that holds the conductor's atoms at the bulk's mean volume for an atom. The excess energy is at 0 K, over as much of the bulk crystal as its atoms make. 1 fΩ m² is 10⁻¹⁵ Ω m², and one quantum is 77.5 µS.", "structure_found_by": "Of the round cuts of about this diameter through the crystal, we took the one that breaks the fewest bonds for its girth and keeps near the formula, by a count of bonds and not by DFT. It keeps r²SCAN's bulk lattice along its axis, in the shortest repeat. PBEsol relaxed all its atoms, both as cut and from a shaken start with no symmetry. The shaken one ended no lower, to within 7 meV, so r²SCAN then relaxed the other. Longer repeats and other packings weren't searched, so it needn't be the lowest form, and a real wire might reconstruct or break up. r²SCAN's relaxation has 0.1 eV of smearing, and k-points that span 80 Å or more. With those it also tried a start with parallel moments and one with mixed signs. No moment of 0.1 μB stayed that lowers the cell by 3 meV, so the final runs start with no spin. r²SCAN was also searched again with its final run's settings, from parallel and mixed moments, and the lowest settled state is taken if it's over 3 meV lower, in that method alone and with no further relaxation.", "tests": "Our sums gave free electrons' exact conductance within 1% in one, two and three dimensions, but they can miscount at a node or a small gap, usually upwards, unless the mesh there is very fine. Several metals' bulk conductances are within about 1% of those that a second code, our DFT code, gave by another method, and CoSi's and CuAl2's within 3%. A finer mesh moved most tested bulks' by at most about 1%. In six wires, of Cu, Ru, Mo, NiAl, CoSi and NbAs, a cutoff of 600 eV, 5 Å more vacuum or denser k-points in the self-consistent run moved r²SCAN's conductance by at most 1.3%, its excess energy by 0.2% and its work function by 0.09 eV (2%). Two other settings matter more. ", "lab_check": "The conductance hasn't been checked against measurements. The work functions missed our check, on 24 clean faces of ten elements, in films of 1.5 nm or more, against Derry, Kern and Worth's recommended values (as arXiv:1902.07811 quotes them). On average r²SCAN's were 0.28 eV (5.9%) off, PBEsol's 0.20 eV (4.2%) and RPBE's 0.41 eV (8.7%), mostly too low, where our mark was 5%. Their changes between faces were 38 to 43% off, against a mark of 35%, though about 89% had the right sign.", "doubts": ["Some of these results are doubtful; see the notes after them."], "results": {"r²SCAN": {"ballistic_conductance_along": {"[100]": {"in_quanta_of_2e2_over_h": 0.596, "per_area_of_the_cross_section_per_fOhm_m2": 0.0904, "the_bulk's_per_fOhm_m2": 0.188, "over_the_bulk's": 0.48, "quanta_with_the_chemical_potential_shifted_by_eV": {"-0.2": 1.26, "-0.1": 1.53, "+0.1": 1.31, "+0.2": 1.04}, "conductivity_over_the_bulk's_if_all_states_had_one_lifetime": 0.371}}, "gap_eV": 0.09, "density_of_states_at_the_chemical_potential_per_eV_and_atom_of_the_conductor": 0.23, "the_bulk's_density_of_states": 0.323, "work_function_eV": 4.84, "excess_energy_eV_per_atom": 0.931, "excess_energy_per_nominal_surface_J_m2": 2.12}, "PBEsol": {"lengths_scaled_by": 0.9965, "ballistic_conductance_along": {"[100]": {"in_quanta_of_2e2_over_h": 0.784, "per_area_of_the_cross_section_per_fOhm_m2": 0.12, "the_bulk's_per_fOhm_m2": 0.2, "over_the_bulk's": 0.598, "quanta_with_the_chemical_potential_shifted_by_eV": {"-0.2": 1.43, "-0.1": 1.5, "+0.1": 1.19, "+0.2": 1.12}, "conductivity_over_the_bulk's_if_all_states_had_one_lifetime": 0.493}}, "gap_eV": 0.07, "density_of_states_at_the_chemical_potential_per_eV_and_atom_of_the_conductor": 0.305, "the_bulk's_density_of_states": 0.352, "work_function_eV": 4.86, "excess_energy_eV_per_atom": 0.979, "excess_energy_per_nominal_surface_J_m2": 2.25}, "RPBE": {"lengths_scaled_by": 1.0094, "ballistic_conductance_along": {"[100]": {"in_quanta_of_2e2_over_h": 0.81, "per_area_of_the_cross_section_per_fOhm_m2": 0.12, "the_bulk's_per_fOhm_m2": 0.197, "over_the_bulk's": 0.61, "quanta_with_the_chemical_potential_shifted_by_eV": {"-0.2": 1.53, "-0.1": 1.42, "+0.1": 1.18, "+0.2": 1.07}, "conductivity_over_the_bulk's_if_all_states_had_one_lifetime": 0.504}}, "gap_eV": 0.07, "density_of_states_at_the_chemical_potential_per_eV_and_atom_of_the_conductor": 0.33, "the_bulk's_density_of_states": 0.371, "work_function_eV": 4.7, "excess_energy_eV_per_atom": 0.769, "excess_energy_per_nominal_surface_J_m2": 1.72}, "PBEsol+SOC": {"lengths_scaled_by": 0.9965, "ballistic_conductance_along": {"[100]": {"in_quanta_of_2e2_over_h": 1.35, "per_area_of_the_cross_section_per_fOhm_m2": 0.206, "the_bulk's_per_fOhm_m2": 0.193, "over_the_bulk's": 1.07, "quanta_with_the_chemical_potential_shifted_by_eV": {"-0.2": 1.27, "-0.1": 1.5, "+0.1": 1.27, "+0.2": 1.2}, "conductivity_over_the_bulk's_if_all_states_had_one_lifetime": 0.947}}, "density_of_states_at_the_chemical_potential_per_eV_and_atom_of_the_conductor": 0.341, "the_bulk's_density_of_states": 0.356}}, "agreement_on_the_conductance_per_area": {"[100]": {"range_across_methods_as_percent_of_their_mean": 86, "it_is": "above the bulk's in some methods, and below it in others"}}, "inside_the_wire": {"about": "In r²SCAN. The shares of the conductance along [100] weigh each state by its projections on the atoms' spheres, which favour d orbitals.", "a_bond_joins_atoms_of_the_ideal_cut_within_A": 2.89, "percent_of_the_bulk's_bonds_lost": 26, "mean_change_in_a_bond's_length_percent": 0.0, "widest_distance_across_between_nuclei_A": 7.0, "percent_of_atoms_that_lost_a_bond": 75, "percent_of_the_conductance_on_those": 88}, "structure_in_r²SCAN": {"repeat_A": [[5.5489, 0.0, 0.0]], "currents'_directions": {"[100]": [1.0, 0.0, 0.0]}, "atoms_A": [["Si", 4.245, 4.823, 7.86], ["Ir", -0.122, 5.28, 9.92], ["Si", 1.723, 3.092, 8.443], ["Ir", 2.66, 4.887, 9.83], ["Ir", 0.008, 3.044, 6.849], ["Si", 1.657, 6.532, 8.418], ["Ir", 2.875, 3.233, 6.423], ["Ir", 0.042, 6.446, 6.666], ["Ir", 2.885, 6.168, 6.324], ["Si", 1.206, 4.675, 5.524], ["Si", 3.894, 1.627, 7.863], ["Si", 4.394, 3.266, 10.496], ["Ir", 0.123, 1.657, 9.526], ["Si", 3.915, 7.042, 10.415], ["Ir", 2.838, 1.678, 9.93], ["Si", 1.245, 3.308, 10.939], ["Si", 3.83, 8.023, 7.368], ["Ir", -0.071, 8.081, 9.03], ["Si", 4.471, 4.664, 5.23], ["Ir", 2.592, 8.477, 9.224]]}, "notes_on_the_results": {"doubts": ["An atom moved by 1.7 Å from the ideal cut, so this has partly rebuilt itself, and may no longer have the named faces or the crystal's packing.", "In r²SCAN, PBEsol and RPBE it has a gap, so only thermal carriers conduct, and their number is very unsure, as these functionals usually underestimate gaps. The work function is then counted from within that gap."]}, "run_times": ["r²SCAN relaxation of a bulk crystal, in VASP, 2 runs (8 atoms): 68 to 396 s each on 16 vCPUs (AMD EPYC).", "r²SCAN bands of a bulk crystal, in VASP (8 atoms): 623 s on 32 vCPUs (AMD EPYC).", "PBEsol relaxation of a bulk crystal, in VASP, 2 runs (8 atoms): 51 to 245 s each on 16 vCPUs (AMD EPYC).", "PBEsol bands of a bulk crystal, in VASP (8 atoms): 391 s on 32 vCPUs (AMD EPYC).", "RPBE relaxation of a bulk crystal, in VASP, 2 runs (8 atoms): 37 to 242 s each on 16 vCPUs (AMD EPYC).", "RPBE bands of a bulk crystal, in VASP (8 atoms): 320 s on 32 vCPUs (AMD EPYC).", "PBEsol bands with spin–orbit coupling of a bulk crystal, in VASP (8 atoms): 1,345 s on 32 vCPUs (Intel Xeon).", "PBEsol relaxation of a wire, in VASP, which ended unfinished, 4 runs (20 atoms): 855 to 1,031 s each on 32 vCPUs (AMD EPYC, Intel Xeon).", "PBEsol relaxation of a wire, in VASP, 2 runs (20 atoms): 304 to 344 s each on 32 vCPUs (AMD EPYC).", "r²SCAN relaxation of a wire, in VASP (20 atoms): 623 s on 32 vCPUs (Intel Xeon).", "r²SCAN single point of a wire, in VASP, 4 runs (20 atoms): 445 to 957 s each on 32 vCPUs (AMD EPYC).", "r²SCAN bands of a wire, in VASP (20 atoms): 1,099 s on 32 vCPUs (Intel Xeon).", "r²SCAN single point of a bulk crystal, in VASP (8 atoms): 252 s on 16 vCPUs (AMD EPYC).", "PBEsol bands of a wire, in VASP (20 atoms): 345 s on 32 vCPUs (AMD EPYC).", "PBEsol single point of a bulk crystal, in VASP (8 atoms): 129 s on 16 vCPUs (Intel Xeon).", "RPBE bands of a wire, in VASP (20 atoms): 477 s on 32 vCPUs (AMD EPYC).", "RPBE single point of a bulk crystal, in VASP (8 atoms): 112 s on 16 vCPUs (AMD EPYC).", "PBEsol bands with spin–orbit coupling of a wire, in VASP (20 atoms): 2,123 s on 32 vCPUs (AMD EPYC)."]}